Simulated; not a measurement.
{"formula": "Y2O2Te", "space_group": "I4/mmm", "property": "point defect", "of": {"defect": "Mg on Y's site"}, "method": {"name": "HSE06 supercell at one k-point, with the atoms held where r²SCAN left them after a search in PBEsol, and corrected for its size", "program": "VASP 6.6.1, with our DFT code for the band gap and the permittivities, and pydefect 0.10.1 for the correction", "known_error": "Only two deep acceptors' levels were checked, which were 0.06 and 0.13 eV deeper than measured; it binds localised holes less deeply than our study in r²SCAN, by up to 2 eV in the widest gaps."}, "notes": ["Charges from +1 to −1 were calculated, in a supercell of 60 atoms whose images lie 11.1 Å apart. There, at one mean-value k-point, away from Γ, VASP relaxed eight defect structures with PBEsol, and then, with r²SCAN, the best at each charge that the defect held. A relaxation stops, often at its first step in the second functional, once it is predicted to gain under 4 meV more in the first or 8 meV in the second, and that gain is counted. One that runs out of steps may have up to 50 meV left. The size correction (after Kumagai and Oba) uses a static permittivity of 14 to 28 by axis.", "Only the nearest neighbours are listed, so longer bonds may be left out.", "The remaining notes are on the crystal's structure and ground state.", "The gap in r²SCAN is typically 20 to 30% too narrow, by our tests."], "caution": "Some of these results are doubtful; see the notes after them.", "structure": {"cell": {"a": 3.924, "c": 12.464}, "sites": [["Y", "4e", 0, 0, 0.3367], ["O", "4d", 0, 0.5, 0.25], ["Te", "2a", 0, 0, 0]], "relaxed_in": "r²SCAN", "starting_structure": "a calculated one from the Materials Project"}, "values": {"host_band_gap_eV": 1.65, "stable_charges": [0, -1], "further_charges_may_be_stable": true, "transition_levels": [{"charges": "0/-1", "above_valence_band_eV": null, "below_conduction_band_eV": null}]}, "ground_state": {"method": "r²SCAN", "program": "our DFT code", "energy_above_hull_meV_per_atom": 0, "magnetic_order": "none"}, "notes_on_the_results": {"notes": ["VASP then ran HSE06 on two of the defect's structures and on the perfect cell, with the atoms held. Those are the states that were stable in r²SCAN or might become so, and the hybrid hasn't tested any other charge. The valence-band top is the perfect cell's highest level, moved by r²SCAN's step from its k-point to the true top, and the gap of 1.7 eV is HSE06's by our DFT code. These values leave out spin–orbit coupling, which narrows the ground state's gap by 0.02 eV.", "As the Fermi level rises through the gap, the defect's charge goes from 0 to −1. (0/−1) isn't settled: at a charge of 0, the study in r²SCAN, with self-interaction taken out, traps its hole, and the hybrid binds it less than that study does, and by under 0.6 eV if at all, on a structure from that study. It isn't known whether the defect can turn positive.", "Counting from the valence-band top, the study from r²SCAN's energies, in the same gap, has (0/−1) at 0.37 eV. That study's energy at a charge of 0 isn't plain r²SCAN's, whose self-interaction tends to spread a carrier. The trapped hole's energy is taken from its orbital, as calculated in the same structure without that carrier.", "At a charge of −1, it has 4 O at 2.03 Å, where Y had 4 O at 2.24 Å, and lies 0.6 Å off the site.", "With self-interaction taken out, the study in r²SCAN traps a hole 0.37 eV from the valence-band top, at a charge of 0. Methods can differ by half an eV or more on such a carrier, even on one structure.", "These further numbers aren't settled. A state at a charge of 0 isn't counted, since a carrier is bound less than in r²SCAN with its self-interaction taken out. If it is counted, then by HSE06's own states, at 0 and −1, (0/−1) lies 0.26 eV above the valence-band top. The energy of so spread a hole depends on the cell. At its one k-point, the perfect crystal's highest filled level lies 0.17 eV below the valence-band top, and the hole gains up to 0.11 eV by exchange with itself.", "No starting structure put a second hole into the first one's distortion, so a state with two may lie lower than any here, which would deepen its level or add one."]}, "run_times": {"this_property": ["Our DFT code, r²SCAN single point (5 atoms, 100 k-points): 4 s on 4 vCPUs (AMD EPYC).", "Our DFT code, HSE06 single point with band energies (5 atoms, 147 k-points, bands at 4 k-points): 6.1 min on 16 vCPUs (AMD EPYC).", "Our DFT code, r²SCAN single point with band energies (5 atoms, 243 k-points, bands at 4 k-points): 5 s on 4 vCPUs (AMD EPYC).", "Our DFT code, r²SCAN DFPT Γ-point phonons, permittivity and Born charges with their ground state (5 atoms, 147 k-points, further k-points of its own for the field's response): 34 s on 4 vCPUs (AMD EPYC).", "pydefect, finite-size charge corrections, 13 runs: 2 to 7 s each on 4 vCPUs, summing to 48 s.", "Its runs, timed or not, include those on the perfect crystal, and the semilocal search for the defect's structures."]}}